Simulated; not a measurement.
{"formula": "ZnGa2TeO6", "space_group": "C2/c", "property": "electric field gradients and quadrupole couplings", "method": {"name": "r²SCAN", "program": "dft", "known_error": "In our tests on 74 crystals, 83 quadrupole couplings of various elements lay typically 10% from the measured ones, and within 25% four times in five, though small ones can be far off."}, "notes": ["The gradients are for atoms at rest. Vzz is the tensor's principal value of largest size. A coupling is the size of eQVzz/h, for the isotope's tabulated quadrupole moment Q (Stone, IAEA, INDC(NDS)-0833, 2021). A site's number counts its element's sites in the structure's order.", "Spin–orbit coupling is left out, which can move the gradients at and beside Te. In our tests it moved some heavy elements' by next to nothing, and Bi's in Bi₂Se₃ by over half.", "The remaining notes are on the crystal's structure and ground state.", "The gap in r²SCAN is typically 20 to 30% too narrow, by our tests."], "caution": "Some of these results are doubtful; see the notes after them.", "structure": {"cell": {"a": 10.358, "b": 8.612, "c": 5.555, "beta": 103.03}, "sites": [["Zn", "4e", 0, 0.0953, 0.25], ["Ga", "8f", 0.211, 0.4021, 0.2617], ["Te", "4e", 0, 0.7188, 0.25], ["O", "8f", 0.1011, 0.1081, 0.6454], ["O", "8f", 0.1172, 0.235, 0.1015], ["O", "8f", 0.1638, 0.4317, 0.5545]], "relaxed_in": "r²SCAN", "starting_structure": "a calculated one from the Alexandria database"}, "values": {"sites": {"Zn": {"Vzz_1e21_V_per_m2": 5.01, "asymmetry": 0.58, "isotope": "67Zn", "quadrupole_coupling_size_MHz": 14.8, "highest_NQR_line_MHz": 4.19}, "Ga": {"Vzz_1e21_V_per_m2": 4.4, "asymmetry": 0.92, "Vzz_axis": "at 60° to its shortest bond (to O)", "isotope": "69Ga", "quadrupole_coupling_size_MHz": 18.2, "highest_NQR_line_MHz": 10.3}, "Te": {"Vzz_1e21_V_per_m2": -34.1, "asymmetry": 0.43}, "O1": {"Vzz_1e21_V_per_m2": 7.7, "asymmetry": 0.8, "isotope": "17O", "quadrupole_coupling_size_MHz": 4.77, "highest_NQR_line_MHz": 1.3}, "O2": {"Vzz_1e21_V_per_m2": -7.63, "asymmetry": 0.56, "isotope": "17O", "quadrupole_coupling_size_MHz": 4.73, "highest_NQR_line_MHz": 1.35}, "O3": {"Vzz_1e21_V_per_m2": -7.92, "asymmetry": 0.79, "isotope": "17O", "quadrupole_coupling_size_MHz": 4.91, "highest_NQR_line_MHz": 1.34}}}, "ground_state": {"method": "r²SCAN", "program": "dft", "energy_above_hull_meV_per_atom": 72, "magnetic_order": "none"}, "notes_on_the_results": {"notes": ["By Löwdin's projections, Ga's p orbital along the axis of Vzz holds 0.43 electrons, and the two across it 0.43 each on average. These counts move charge from anions to cations, so they compare only between sites with like neighbours, and to about 0.03 electron. In our tests an imbalance of under 0.2 electron followed the gradient poorly.", "Where the asymmetry is near 1, Vzz's sign and axis say little."]}, "run_times": {"this_property": ["r²SCAN single point with electric field gradients (20 atoms, 180 k-points): 8 s on 16 vCPUs (AMD EPYC).", "r²SCAN single point (20 atoms, 180 k-points): 13 s on 16 vCPUs (AMD EPYC).", "Together these used 5.6 vCPU-minutes."]}}